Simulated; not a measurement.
{"formula": "Mn2(TeO3)Br2", "space_group": "P2_1/m", "property": "Bader charges", "method": {"name": "r²SCAN+U+rVV10 (U = 1.7 eV on Mn), with Bader's analysis of the density", "program": "our DFT code", "known_error": "In our tests on over 100 crystals, our DFT code's and VASP's mean charges of an element differed by 0.01 e in the median, and by about 0.3 e at most, in perchlorates, where our DFT code's match a calculation with all the electrons."}, "notes": ["Sites are numbered by element in the order of the structure's list, and are given only where an element's atoms differ by 0.05 e or more.", "A Bader charge is not an oxidation state: in a salt it's usually smaller, and in an alloy it also counts how the atoms share the space.", "Our own script averages the atoms' charges, and gives any maximum of the density on a bond between two like atoms of a non-metal or metalloid to those atoms.", "The values leave out spin–orbit coupling.", "The remaining notes are on the crystal's structure and ground state.", "In our tests on oxides of divalent Mn or Ni, the gap in r²SCAN with a U was mostly too narrow, by up to 1.8 eV.", "r²SCAN+U+rVV10 can choose the wrong magnetic order, or give one to a crystal that really has none."], "values": {"mean_charges_e": {"Mn": 1.49, "O": -1.31, "Te": 2.32, "Br": -0.69}, "charges_of_unlike_sites_e": {"Mn1": 1.52, "Mn2": 1.46}, "mean_basin_volumes_Å3": {"Mn": 10.9, "O": 13.9, "Te": 20.1, "Br": 33.1}}, "structure": {"cell": {"a": 5.418, "b": 6.863, "c": 8.382, "beta": 106.15}, "sites": [["Mn", "2a", 0, 0, 0], ["Mn", "2e", 0.2862, 0.25, 0.7995], ["O", "2e", 0.2646, 0.25, 0.0732], ["O", "4f", 0.2647, 0.546, 0.8555], ["Te", "2e", 0.5969, 0.25, 0.242], ["Br", "2e", 0.1589, 0.25, 0.4773], ["Br", "2e", 0.754, 0.25, 0.7589]], "relaxed_in": "r²SCAN+U+rVV10 (U = 1.7 eV on Mn)", "starting_structure": "a guess, made by putting other elements into another crystal's structure, and relaxing or resizing it with learned potentials"}, "ground_state": {"method": "r²SCAN+U+rVV10", "program": "our DFT code", "energy_above_hull_meV_per_atom": 11, "magnetic_order": "antiferromagnetic"}, "run_times": {"this_property": ["Our DFT code, r²SCAN+U+rVV10 single point with Bader charges (32 atoms, 72 k-points, spin-polarised): 99 s on 16 vCPUs (Intel Xeon)."]}}